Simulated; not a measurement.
{"formula": "BiB3O6", "space_group": "P2_1/c", "property": "band gap under pressure", "method": {"name": "r²SCAN, from cells of slightly less and more volume with the shape and atoms relaxed, at 0 K", "program": "dft", "known_error": "In our tests of r²SCAN on nine mostly stiff crystals without moments, the gap's dE/d ln V was on average 1.0 eV from the measured one and its dE/dP 7 meV per GPa, though a soft crystal's error per GPa can be many times that."}, "notes": ["The slopes leave out spin–orbit coupling, which can change them.", "The remaining notes are on the crystal's structure and ground state.", "With spin–orbit coupling a gap in r²SCAN is usually too narrow, so it needn't be nearer the real one than the gap without."], "caution": "Some of these results are doubtful; see the notes after them.", "structure": {"cell": {"a": 4.263, "b": 11.713, "c": 7.278, "beta": 91.02}, "sites": [["Bi", "4e", 0.1609, 0.1149, 0.3695], ["B", "4e", 0.2, 0.0926, 0.8687], ["B", "4e", 0.3105, 0.6253, 0.4348], ["B", "4e", 0.319, 0.6614, 0.7941], ["O", "4e", 0.1481, 0.6266, 0.6173], ["O", "4e", 0.1929, 0.5296, 0.3215], ["O", "4e", 0.2117, 0.7223, 0.3246], ["O", "4e", 0.2288, 0.5795, 0.9389], ["O", "4e", 0.3441, 0.1581, 0.7258], ["O", "4e", 0.3559, 0.1162, 0.0411]], "relaxed_in": "r²SCAN", "starting_structure": "a calculated one from the Materials Project"}, "values": {"gap_slope_with_pressure_meV_per_GPa": 33.4, "gap_slope_with_log_volume_eV": -4.79, "least_direct_gap_slope_with_log_volume_eV": null, "hydrostatic_bulk_modulus_GPa": 143}, "measured": ["Measured on Bi(BO2)3 (C2): bulk modulus 38 GPa (high-pressure powder XRD)."], "ground_state": {"method": "r²SCAN", "program": "dft", "energy_above_hull_meV_per_atom": 0, "band_gap_eV": 4.03, "band_gap_with_spin_orbit_eV": 3.49, "magnetic_order": "none"}, "notes_on_the_results": {"notes": ["With 2% less and more volume (steps of 0.02 in ln V), and the shape and atoms relaxed, the pressure changes by +3.05 and −2.68 GPa, which is a bulk modulus of 143 GPa. Each 1% of volume changes a by 0.31%, b by 0.27% and c by 0.41%, and the angles too.", "The r²SCAN gap changes by +94 meV when squeezed and by −98 meV when stretched, so dE/d ln V is −4.79 eV and dE/dP is 33.4 meV per GPa.", "The least direct gap changes by +111 meV when squeezed and by −98 meV when stretched. Those make no single slope. The squeezed side alone gives a dE/d ln V of −5.53 eV and the stretched side −4.88, and neither counts as a result.", "The remaining notes are on the crystal's structure and ground state.", "Without spin–orbit coupling, a wide gap in r²SCAN of an oxide of Bi is typically within about 10% of the measured edge of absorption."]}, "run_times": {"this_property": ["r²SCAN relaxation in a fixed cell, 7 runs (40 atoms, 120 k-points): from 29 s (3 steps) to 58 s (7 steps) on 16 vCPUs (AMD EPYC), summing to 5.0 min.", "r²SCAN single point with band energies, 3 runs (40 atoms, 24 k-points): from 12 s (bands at 34 k-points) to 15 s (bands at 35 k-points) on 16 vCPUs (AMD EPYC), summing to 40 s.", "Together these used 91 vCPU-minutes."]}}